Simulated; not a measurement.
{"material": "amorphous Mg₃₉Al₃₇Hf₂₄ oxide", "family": "amorphous high-κ oxides", "design": {"base": "Al", "second": "Mg", "second_percent": 39, "third": "Hf", "third_percent": 24, "fourth": null, "fourth_percent": 0, "nitrogen": 0}, "nominal_atomic_percent": {"Al": 15.26, "Hf": 9.9, "Mg": 16.08, "O": 58.76}, "method": "One cell of this glass, which learned potentials quenched from the melt and DFT then relaxed. One cell's values scatter about the glass's. Springs kept the hot anions from pairing. So fast a quench leaves more disorder than a real glass has, and the composition may really crystallise or unmix. VASP then calculated the cells in r²SCAN+rVV10 at one k-point, without spin. A cell counts as relaxed if no force is over 0.15 eV/Å. A learned potential proposes how the ions follow a strain or a field, and directions in which it slides are pinned. That can leave one cell's modulus a fifth too high. The moduli are Voigt's averages, an upper bound. Neighbours are counted within 1.32 times the cation's usual distance to its three nearest anions, and their means are over the cations. The mean bond length averages each kind of bond's median. The formation energy is from the elements' crystals and molecules, whose runs had their own cutoff and k-meshes, with no correction. The electrons' responses are plain r²SCAN's. The spectrum is of independent electrons on a finer mesh, with the empty bands raised by HSE06's shift. Tauc's line is fitted where α is 30,000 to 200,000 per cm, and no gap is given where it ends well below the cells' lowest transitions. The index is at 633 nm, from ε∞ in a finite field, with that spectrum's dispersion.", "check_against_measurements": {"summary": "Against measurements on dense films and bulk glasses of oxides and oxynitrides, this method's mean error, and its root-mean-square error in a change, were: density 1% low and 5% (45 cases); Young's modulus 18% low and 21% (29 cases); index 1% high and 3% (34 cases); dielectric constant κ 3% low and 37% (76 cases); Tauc gap 13% low and 23% (31 cases, and 1 with no value). Over amorphous materials of all sorts, they were 1% high and 2% for 50 bond lengths, and 1% high and 13% for 53 coordination numbers. No formation energy or thermal conductivity was compared.", "properties": {"density": {"bar": "met", "least_change_taken_as_resolved": "12%"}, "Young's modulus": {"bar": "missed, with an error in a change of 21% (23% among films), against a bar of 11% and 64% for predicting no change", "least_change_taken_as_resolved": "26%"}, "refractive index": {"bar": "missed, with an error in a change of 4.1% among films, against a bar of 3.5% and 19% for predicting no change", "least_change_taken_as_resolved": "7%"}, "dielectric constant κ": {"bar": "missed, with an error in a change of 37% (45% among films), against a bar of 15% and 90% for predicting no change", "least_change_taken_as_resolved": "57%"}, "Tauc gap": {"bar": "missed, with an error in a change of 23%, against a bar of 9% and 39% for predicting no change", "least_change_taken_as_resolved": "26%"}, "mean bond length": {"bar": "missed, with an error in a change of 2.7% among films, against a bar of 2% and 22% for predicting no change", "least_change_taken_as_resolved": "4%"}, "mean coordination number": {"bar": "missed, with an error in a change of 13% (15% among films), against a bar of 10% and 69% for predicting no change", "least_change_taken_as_resolved": "17%"}}}, "atoms_in_the_cell": {"Al": 16, "Hf": 10, "Mg": 17, "O": 61}, "density_g_per_cm3": 5.16, "youngs_modulus_gpa": 150.953, "mean_coordination": 5.163, "mean_bond_length_angstrom": 1.982, "formation_energy_ev_per_atom": -3.257, "static_dielectric_constant": 11.683, "refractive_index": 1.808, "tauc_gap_ev": 5.685, "bulk_modulus_gpa": 129.519, "shear_modulus_gpa": 57.803, "electronic_dielectric_constant": 3.2, "hse06_gap_between_levels_at_gamma_ev": 5.303, "failures": [], "structure_from_the_learned_potential": {"cubic_cell_side_angstrom": 10.499, "positions_angstrom": {"Al": [[6.546, 7.805, 2.886], [4.765, 4.001, 6.504], [6.725, 1.686, 5.463], [0.649, 7.243, 9.787], [2.598, 8.931, 5.379], [7.724, 3.388, 7.738], [0.145, 7.597, 6.793], [1.456, 2.842, 3.272], [4.667, 0.789, 9.843], [2.503, 4.66, 0.864], [3.076, 9.268, 0.194], [4.026, 3.196, 3.622], [1.355, 10.093, 2.797], [9.468, 4.178, 3.437], [4.276, 10.471, 2.683], [3.237, 5.533, 8.672]], "Hf": [[1.786, 5.802, 4.796], [5.419, 6.438, 0.46], [4.997, 8.66, 8.289], [7.643, 0.721, 10.239], [9.387, 1.277, 2.65], [6.512, 2.711, 2.182], [10.249, 2.687, 9.702], [10.19, 1.389, 6.135], [8.309, 5.398, 0.661], [7.8, 6.222, 5.674]], "Mg": [[5.237, 3.461, 9.835], [8.225, 7.87, 9.03], [9.906, 8.758, 4.142], [5.294, 9.014, 5.045], [6.325, 5.795, 7.974], [7.278, 10.311, 3.623], [3.418, 1.167, 5.6], [3.143, 7.422, 2.632], [1.702, 10.134, 8.119], [2.428, 1.866, 0.556], [10.274, 5.128, 7.993], [2.231, 2.536, 8.126], [0.346, 6.349, 2.166], [8.092, 9.49, 6.501], [5.076, 5.787, 4.253], [8.786, 8.494, 1.402], [0.04, 10.177, 0.01]], "O": [[5.089, 2.369, 5.815], [1.216, 9.684, 4.462], [1.412, 3.532, 0.044], [3.536, 10.0, 9.031], [8.644, 3.203, 2.07], [2.135, 6.242, 1.458], [7.17, 7.2, 1.345], [3.582, 4.648, 4.83], [9.908, 7.068, 0.531], [7.593, 0.572, 1.784], [4.436, 8.124, 10.489], [0.842, 4.571, 3.387], [8.649, 9.436, 10.124], [4.569, 6.641, 8.356], [1.78, 1.118, 6.741], [10.296, 9.726, 2.037], [8.147, 8.577, 3.23], [9.561, 1.312, 0.506], [0.693, 7.174, 3.848], [10.26, 2.561, 4.08], [9.524, 4.59, 9.824], [1.19, 1.331, 2.271], [5.96, 1.868, 0.263], [6.903, 8.112, 7.533], [1.544, 8.601, 6.82], [8.248, 5.114, 7.412], [5.566, 4.054, 3.291], [10.0, 7.319, 8.401], [9.291, 0.231, 4.505], [5.622, 9.344, 2.949], [3.3, 4.202, 7.529], [3.699, 10.141, 4.406], [3.733, 2.213, 9.434], [5.996, 3.781, 8.062], [5.906, 5.322, 6.06], [1.165, 1.072, 9.531], [8.094, 2.27, 6.427], [7.062, 6.383, 9.651], [6.472, 4.446, 0.764], [8.559, 4.798, 4.754], [9.648, 10.455, 7.277], [4.119, 9.028, 6.596], [2.636, 2.364, 4.399], [2.913, 3.454, 2.121], [3.191, 7.348, 4.631], [4.842, 1.652, 2.921], [9.161, 7.868, 5.841], [6.635, 10.399, 5.533], [1.627, 5.969, 9.1], [2.687, 9.196, 2.055], [8.213, 2.33, 9.097], [3.818, 0.335, 0.877], [0.133, 3.041, 7.715], [9.118, 5.602, 2.424], [3.947, 4.976, 10.297], [0.671, 5.923, 6.399], [6.069, 10.334, 9.166], [7.377, 1.875, 3.844], [4.963, 6.719, 2.415], [6.361, 7.297, 4.585], [1.435, 8.82, 10.029]]}}, "structure_relaxed_by_dft": {"cubic_cell_side_angstrom": 10.508, "positions_angstrom": {"Al": [[6.536, 7.812, 2.919], [4.994, 3.864, 6.779], [6.771, 1.646, 5.53], [0.687, 7.219, 9.827], [2.572, 9.021, 5.419], [7.839, 3.402, 7.783], [0.15, 7.62, 6.837], [1.436, 2.871, 3.27], [4.692, 0.78, 9.859], [2.472, 4.675, 0.747], [3.095, 9.258, 0.205], [3.961, 3.31, 3.468], [1.364, 10.09, 2.82], [9.442, 4.169, 3.429], [4.272, 10.495, 2.69], [3.265, 5.547, 8.615]], "Hf": [[1.707, 5.895, 4.72], [5.422, 6.431, 0.513], [4.999, 8.677, 8.296], [7.66, 0.7, 10.282], [9.419, 1.254, 2.658], [6.514, 2.685, 2.235], [10.26, 2.638, 9.676], [10.224, 1.375, 6.118], [8.284, 5.369, 0.663], [7.815, 6.218, 5.684]], "Mg": [[5.258, 3.458, 9.926], [8.259, 7.845, 9.088], [9.901, 8.776, 4.151], [5.257, 9.038, 5.045], [6.364, 5.878, 7.991], [7.306, 10.308, 3.659], [3.438, 1.255, 5.581], [3.082, 7.384, 2.646], [1.737, 10.163, 8.136], [2.444, 1.875, 0.546], [10.324, 5.143, 8.015], [2.252, 2.556, 8.141], [0.299, 6.293, 2.115], [8.098, 9.454, 6.551], [5.069, 5.765, 4.283], [8.796, 8.466, 1.437], [0.046, 10.155, 0.033]], "O": [[5.158, 2.305, 5.976], [1.175, 9.753, 4.501], [1.442, 3.526, 10.393], [3.549, 10.009, 9.054], [8.646, 3.176, 2.088], [2.081, 6.257, 1.354], [7.165, 7.187, 1.385], [3.366, 4.876, 4.283], [9.885, 7.039, 0.507], [7.617, 0.561, 1.823], [4.445, 8.104, 10.465], [0.762, 4.578, 3.301], [8.658, 9.424, 10.169], [4.564, 6.671, 8.283], [1.806, 1.138, 6.744], [10.31, 9.727, 2.052], [8.142, 8.569, 3.26], [9.584, 1.294, 0.516], [0.661, 7.243, 3.714], [10.275, 2.552, 4.105], [9.5, 4.543, 9.825], [1.2, 1.331, 2.289], [5.987, 1.847, 0.292], [6.927, 8.059, 7.571], [1.526, 8.654, 6.854], [8.276, 5.148, 7.428], [5.584, 4.052, 3.331], [10.033, 7.321, 8.441], [9.268, 0.22, 4.485], [5.628, 9.371, 2.986], [3.388, 4.189, 7.484], [3.674, 10.213, 4.407], [3.775, 2.214, 9.429], [6.118, 3.803, 8.201], [5.889, 5.248, 6.091], [1.172, 1.042, 9.538], [8.145, 2.287, 6.448], [7.06, 6.385, 9.702], [6.441, 4.442, 0.811], [8.57, 4.785, 4.774], [9.654, 10.457, 7.262], [4.111, 9.101, 6.614], [2.668, 2.48, 4.394], [2.865, 3.428, 1.979], [3.1, 7.457, 4.662], [4.796, 1.693, 2.888], [9.176, 7.853, 5.859], [6.661, 10.368, 5.576], [1.645, 5.948, 9.073], [2.699, 9.195, 2.067], [8.245, 2.268, 9.099], [3.833, 0.323, 0.878], [0.108, 3.025, 7.685], [9.056, 5.604, 2.432], [3.958, 4.997, 10.255], [0.676, 5.958, 6.401], [6.09, 10.327, 9.188], [7.344, 1.858, 3.893], [4.945, 6.76, 2.437], [6.347, 7.277, 4.624], [1.451, 8.806, 10.068]]}}, "run_times": ["melt and quench on the learned potential PET-MAD-S 1.6 (with VASP's single points, to correct its pressure), 6 runs (97 to 104 atoms): 6,659 to 6,924 s each on 4 vCPUs (AMD EPYC).", "r²SCAN+rVV10 relaxation in VASP, 6 runs (97 to 104 atoms): 244 to 575 s each on 16 vCPUs (AMD EPYC, Intel Xeon).", "r²SCAN response to a field in VASP, 4 runs (97 to 104 atoms): 552 to 1,332 s each on 16 vCPUs (AMD EPYC, Intel Xeon).", "r²SCAN+rVV10 force constants in VASP, 4 runs (97 to 104 atoms): 451 to 988 s each on 16 vCPUs (AMD EPYC, Intel Xeon).", "r²SCAN+rVV10 elastic constants in VASP, 6 runs (97 to 104 atoms): 714 to 1,329 s each on 16 vCPUs (AMD EPYC, Intel Xeon).", "HSE06 levels in VASP, 4 runs (97 to 104 atoms): 93 to 226 s each on 16 vCPUs (Intel Xeon).", "r²SCAN optical spectrum in VASP, 4 runs (97 to 104 atoms): 377 to 817 s each on 16 vCPUs (AMD EPYC, Intel Xeon)."]}